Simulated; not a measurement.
{"formula": "Ag3Mg2F7", "space_group": "I4/mmm", "property": "lattice thermal conductivity", "of": {"temperature_K": 300}, "method": {"name": "harmonic phonons by finite displacements in r²SCAN", "program": "Our DFT code for the forces and phonopy 4.13 for the interpolation, with our own scripts for the force constants and sums", "known_error": "In our tests of r²SCAN, 11 of 136 crystals with a measured structure had an imaginary mode, and in 7 crystals whose lowest mode was at 20i to 73i cm⁻¹, VASP's lay within 9 cm⁻¹ of it."}, "notes": ["Wavevectors q are in the reciprocal axes of the conventional cell.", "The remaining notes are on the crystal's structure and ground state.", "r²SCAN puts Cu's and Ag's filled d levels too high, so such a compound's gap is typically 1 to 2 eV too narrow, and can close."], "values": {"conductivity_W_per_m_K": null}, "structure": {"cell": {"a": 3.895, "c": 20.02}, "sites": [["Ag", "2a", 0, 0, 0], ["Ag", "4e", 0, 0, 0.189], ["Mg", "4e", 0, 0, 0.4015], ["F", "2b", 0, 0, 0.5], ["F", "4e", 0, 0, 0.3032], ["F", "8g", 0, 0.5, 0.097]], "relaxed_in": "r²SCAN", "starting_structure": "a calculated one from the Alexandria database"}, "ground_state": {"method": "r²SCAN", "program": "our DFT code", "energy_above_hull_meV_per_atom": 28, "magnetic_order": "none"}, "notes_on_the_results": {"notes": ["No conductivity was calculated, since the Boltzmann equation needs every phonon to be real.", "There are imaginary modes at 2 of the 4 wavevectors that were calculated. The lowest calculated mode is 108i cm⁻¹ at q = (1/2, 1/2, 0). It has 100% of its kinetic energy on F, and moves the atoms mostly perpendicular to c. F moves furthest. So the crystal would distort at 0 K, unless zero-point motion prevents it. Heat can make such a structure stable, which harmonic phonons can't show."]}, "run_times": {"this_property": ["Our DFT code, r²SCAN single point (12 atoms, 200 k-points): 12 s on 4 vCPUs (AMD EPYC).", "Our DFT code, r²SCAN single point, 37 runs: from 10 s (12 atoms, 200 k-points) to 27 s (24 atoms, 100 k-points) on 16 vCPUs (AMD EPYC), summing to 11 min.", "Our DFT code, r²SCAN DFPT permittivity and Born charges with their ground state (12 atoms, 100 k-points, further k-points of its own for the field's response): 13 s on 16 vCPUs (AMD EPYC).", "phonopy, phonon spectrum and thermal properties from given force constants (12 atoms): 3 s on 4 vCPUs (AMD EPYC).", "phonopy, phonon density of states from given force constants (12 atoms): 2 s on 4 vCPUs (AMD EPYC).", "Together these used 3.1 vCPU-hours."]}}